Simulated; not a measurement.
{"formula": "Na3AlCr2S6", "space_group": "C2/m", "property": "magnetic ordering temperature, exchange couplings and magnons", "method": {"name": "r²SCAN fit to collinear orders' energies, with a classical Monte Carlo", "program": "The DFT code and UppASD 6.0.2", "known_error": "On insulators in our tests, it came within a quarter of the measured ordering temperature for 8 of 17, and was mostly too high."}, "notes": ["These values belong to the calculated collinear order, which may well not be the real one, and another order would have others.", "The couplings are from the energies of collinear orders, with the relaxed crystal held. 16 runs were made, in cells of up to 24 atoms. The k-meshes have 24 to 45 points.", "The Curie–Weiss temperature is much rougher than an ordering temperature, and can have the wrong sign where couplings compete.", "A coupling's neighbours are the number of such pairs that an atom of its first site has, on average.", "With the same couplings, quantum spins S would have mean-field and Curie–Weiss temperatures (S + 1)/S times as large as these classical ones.", "For Cr, Mn, Fe and Ni, r²SCAN's couplings are about 1.2 to 2.2 times too strong (judging by Alaei et al., arXiv:2504.15764). Classical spins order too low, which partly hides that in the temperature.", "The remaining notes are on the crystal's structure and ground state.", "r²SCAN can choose the wrong magnetic order, or give one to a crystal that really has none."], "caution": "Some of these results are doubtful; see the notes after them.", "values": {"curie_temperature_K": null, "mean_field_temperature_K": 85, "curie_weiss_temperature_K": 84, "model_keeps_the_order": null, "magnon_bandwidth_meV": null, "mean_spins_with_what_they_induce_μB": {"Cr": 3.0}, "chief_couplings": [{"pair": "Cr–Cr", "distance_Å": 3.57, "neighbours": 2, "J_meV": 9.8}, {"pair": "Cr–Cr", "distance_Å": 3.57, "neighbours": 1, "J_meV": 9.6}, {"pair": "Cr–Cr", "distance_Å": 6.18, "neighbours": 2, "J_meV": -0.7}, {"pair": "Cr–Cr", "distance_Å": 6.18, "neighbours": 4, "J_meV": -0.6}, {"pair": "Cr–Cr", "distance_Å": 7.13, "neighbours": 2, "J_meV": -1.8}]}, "structure": {"cell": {"a": 6.179, "b": 10.702, "c": 6.798, "beta": 107.63}, "sites": [["Na", "2a", 0, 0, 0], ["Na", "4g", 0, 0.3322, 0], ["Al", "2d", 0, 0.5, 0.5], ["Cr", "4h", 0, 0.1666, 0.5], ["S", "4i", 0.2346, 0, 0.7012], ["S", "8j", 0.2332, 0.3337, 0.7009]], "relaxed_in": "r²SCAN", "starting_structure": "a calculated one from the Alexandria database"}, "ground_state": {"method": "r²SCAN", "program": "dft", "energy_above_hull_meV_per_atom": 10, "magnetic_order": "ferromagnetic", "kind_of_order_is_decided_in_this_method": false}, "notes_on_the_results": {"notes": ["They are fitted to E = −Σ J e·e over pairs of unit vectors, so a positive J favours parallel spins. There are 7 couplings, out to 7.1 Å, which take in those of longer bonds. Of the couplings, 2 are too small to tell from none, and taken as none. The fit has no separate term for one bond within that reach, at 7.14 Å, so its coupling is either missing or taken in by others. The fit misses the energies by 0.15 meV per spin, where those energies span 26 meV per spin.", "All of one atom's couplings add up to: Cr +21.8 meV.", "Cooled in UppASD, the model ends in a spiral or canted state, 0.08 meV per spin below this order. That gain is 0.7% of the cooled state's energy. In that state the Cr–Cr pairs at 3.57 Å that are parallel in this order have a mean cosine of +0.91, and the Cr–Cr pairs at 7.13 Å that are parallel in this order have a mean cosine of +0.50. The gain is under twice what the fit misses its own energies by, so it doesn't show which state is really lower.", "In a classical Monte Carlo (UppASD) the cooled state orders at 8.0 K, against 85 K in mean field. Since that state isn't the collinear order that was calculated, only the mean-field figure, which is nearly the same for both, is given as a value. In one direction its order has next to no stiffness, since its layers or chains are hardly coupled or since couplings cancel, and a lone layer or chain of such spins never quite orders. So the Monte Carlo's figure is only an estimate: the temperature at which the order spreads across the finite sample that was simulated, or across one of its layers. Whether and where the real crystal orders would depend on its anisotropy and on quantum fluctuations, which are left out.", "The remaining notes are on the crystal's structure and ground state.", "The magnetic order is undecided, since the lowest states are too close to rank with confidence.", "The gap depends on the order: in r²SCAN and on the same k-points, another state, with opposed spins and no net moment, has a gap that is 0.09 eV wider.", "Without a U, the gap in r²SCAN of a compound with moments on an open d shell can be several times too narrow."]}, "run_times": {"this_property": ["r²SCAN single point, 5 runs (spin-polarised): from 17 s (12 atoms, 45 k-points) to 34 s (24 atoms, 24 k-points) on 4 vCPUs (Intel Xeon), summing to 2.3 min.", "r²SCAN single point, 11 runs (24 atoms, spin-polarised): from 5 s (32 k-points) to 19 s (24 k-points) on 16 vCPUs (Intel Xeon), summing to 1.9 min.", "UppASD, classical Heisenberg Monte Carlo temperature scan with the model's ground state (2 spins and 11 couplings per cell, supercells of some thousands of spins): 71 s on 16 vCPUs (AMD EPYC).", "Together these used 59 vCPU-minutes."]}}